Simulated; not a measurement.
{"formula": "LiSrAlF6", "space_group": "P-31c", "property": "relaxed structure and ground state", "method": {"name": "B3LYP", "program": "dft", "in_general": "The crystal is relaxed with density functional theory in a plane-wave PAW code, using B3LYP, a hybrid functional that was fitted to molecules, with a fifth of exact exchange, with spin. DFT starts from a learned potential's guess (PET-MAD or PET-OMat) where that lies near the starting structure, and from the starting structure too where the guess goes far. A few collinear magnetic orders are tried wherever a moment survives, and the relaxation keeps the starting symmetry unless such an order lowers it. All this is at 0 K, for perfectly ordered crystals, without zero-point energy, spin–orbit coupling, a Hubbard U or long-range dispersion forces. Here r²SCAN relaxes each crystal first and searches its magnetic orders. B3LYP then relaxes it again on a coarser k-mesh, and its energy is corrected to the usual mesh by the change that r²SCAN shows between the two. In HSE06, where we tested it, that leaves an error of about 2 meV per atom in an insulator, and up to 20 in a metal. Where both functionals give a crystal no moments and a gap of over 0.15 eV, and r²SCAN shows that the coarser mesh displaces its structure, that is corrected in the same way."}, "values": {"volume_Å3_per_atom": 13.06, "density_g_per_cm3": 3.33, "formation_energy_eV_per_atom": -3.921, "band_gap_eV": 9.78, "least_direct_gap_eV": 9.82, "magnetic_order": "none"}, "structure": {"cell": {"a": 5.121, "c": 10.35}, "sites": [["Li", "2c", "1/3", "2/3", 0.25], ["Sr", "2b", 0, 0, 0], ["Al", "2d", "2/3", "1/3", 0.25], ["F", "12i", 0.0314, 0.3867, 0.6495]], "relaxed_in": "B3LYP", "starting_structure": "a calculated one from the Materials Project", "before_relaxation": {"space_group": "P-31c", "cell": {"a": 5.04, "c": 10.247}, "sites": [["Li", "2c", "1/3", "2/3", 0.25], ["Sr", "2b", 0, 0, 0], ["Al", "2d", "2/3", "1/3", 0.25], ["F", "12i", 0.0279, 0.3861, 0.649]]}}, "notes_on_the_results": {"notes": ["Relaxed LiSrAlF₆: space group P-31c, 18 atoms in the primitive cell, 13.06 Å³ per atom, 3.33 g/cm³", "Neighbours: Li has 6 F at 2.03 Å [LiF₆ octahedron, angles 75 to 96°]. Sr has 6 F at 2.45 Å [SrF₆ octahedron, angles 84 to 96°]. Al has 6 F at 1.82 Å [AlF₆ octahedron, angles 85 to 94°]. F has 1 Al at 1.82 Å, 1 Li at 2.03 Å and 1 Sr at 2.45 Å. The shortest Li–Al distance is 2.96 Å, Li–Sr 3.93 Å and Sr–Al 3.93 Å.", "Formation energy: −3.921 eV per atom, from bcc Li (space group Im-3m), fcc Sr (space group Fm-3m), fcc Al (space group Fm-3m) and F₂ molecules.", "Magnetism: no moments.", "r²SCAN had relaxed the crystal to 12.68 Å³ per atom.", "Band gap (B3LYP): 9.78 eV, indirect, from a point near k = (0.2, 0.2, 0.36) to Γ. The least direct gap is 9.82 eV, at Γ. On this structure r²SCAN's gap is 8.19 eV, and its least direct gap is 8.22 eV. Here k is in the reciprocal axes of the conventional cell."]}, "run_times": {"this_calculation": ["r²SCAN single point, 4 runs (18 atoms): from 15 s (18 k-points) to 39 s (256 k-points) on 4 vCPUs (Intel Xeon), summing to 1.7 min.", "r²SCAN relaxation (18 atoms, 48 k-points, 5 steps): 27 s on 4 vCPUs (Intel Xeon).", "B3LYP relaxation (18 atoms, 18 k-points, 6 steps): 19 s on 16 vCPUs (AMD EPYC).", "r²SCAN single point with band energies, 3 runs (18 atoms, 48 k-points): from 10 s (bands at 12 k-points) to 19 s (bands at 35 k-points) on 4 vCPUs (Intel Xeon), summing to 43 s.", "B3LYP single point with band energies (18 atoms, 32 k-points, bands at 1 k-point): 20 s on 16 vCPUs (Intel Xeon).", "Together these used 22 vCPU-minutes."]}}